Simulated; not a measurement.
{"material": "amorphous SiO₂/largely crystalline HfO₂ with an oxide layer of 75% Na and 25% Ti", "family": "dipole layers between amorphous silica and largely crystalline hafnia", "design": {"dopant": "Ti", "codopant": "Na", "share": 75}, "added_cations_1e14_per_cm2": {"Na": 5.44, "Ti": 1.81}, "method": "Learned potentials made this structure. NEP89 quenched the two films, and PET-MAD relaxed them, and then, with every mass set to 25 u, melted the middle of the stack at 5000 K, held it at 3200 K for 4.5 ps, cooled it to 1400 K in 9 ps and then to 100 K, and relaxed it. r²SCAN at 500 eV (PAW, Γ point, dipole correction) then relaxed it for up to 12 steps, towards 0.12 eV/Å. Atoms tagged 0 stayed where the potentials put them, and those tagged 2 moved as one body. The undoped stacks' and crystalline oxides' values were calculated beforehand in the DFT code, with the same PAW files. A threshold shift is the vacuum step of a blank, which is the same stack with a layer of HfO₂, less this stack's.", "check_against_measurements": "This method missed its check: for six elements, differences between mean shifts were 0.32 V off, where 0.25 was allowed and predicting no change gives 0.44. That supports a large change's direction, and not its size. The other quantities are unchecked. No measured shift was compared for Na. Measured with Ti alone, in other stacks: about +0.25 V for 1 nm of its oxide (Maeng et al., Applied Physics Letters 96, 082905, 2010).", "limits": "There is no silicon channel, gate metal or fixed charge, and the layer was put at the interface by hand. The potentials have no explicit long-range electrostatics. PET-MAD's energies favour large dipoles more than r²SCAN's do, so it probably exaggerates differences between layers. The slab's free faces can set its gap. The melt's height is fixed by an assumed volume for each oxide, which the added thickness mostly repeats.", "note": "This is one small glass. Its step scatters from glass to glass by 0.6 to 1.2 V, depending on the layer, so only the mean of many is a prediction. A state's shares are as the DFT code divides it among the atoms, and another division would give other shares.", "zero_of_the_shifts": "The blank only adds HfO₂ to HfO₂, which should shift nothing, yet its vacuum step lies 0.26 ± 0.05 V from that of the stack with no layer, for an unknown cause. So the zero of these shifts is unsure by about that much, and those from the blank were mostly more negative than the measured ones.", "threshold_shift_of_all_cells_V": {"mean": -1.309, "standard_error": 0.075, "cells": 128, "mean_from_the_stack_with_no_layer": -1.045}, "r2SCAN": {"vacuum_step_hafnia_less_silica_eV": -0.387, "slab_gap_eV": 2.853, "highest_filled_state_shares": {"O": 0.94, "Si": 0.04, "Hf": 0.0, "Na": 0.01, "Ti": 0.0}, "lowest_empty_state_shares": {"O": 0.2, "Si": 0.01, "Hf": 0.02, "Na": 0.0, "Ti": 0.77}, "threshold_shift_V": -1.519, "largest_force_left_eV_per_angstrom": 0.307, "dopants": {"Na": {"effective_coordination_number": 3.58, "oxygen_bond_angstrom": 2.322, "share_of_its_oxygens_on_Si": 0.76, "share_of_its_oxygens_on_Hf": 0.29}, "Ti": {"effective_coordination_number": 3.89, "oxygen_bond_angstrom": 1.845, "share_of_its_oxygens_on_Si": 0.5, "share_of_its_oxygens_on_Hf": 0.38}}, "Si_O_Si_bridges": 42, "oxygens_on_one_Si": 12, "O_O_bonds": 0}, "structure_from_the_learned_potentials": {"cell_angstrom": [10.5, 10.5, 28.0], "elements": "O O O O O Si O Si O O O O Si O Si O Si O Si O O O O Si O Si Si Si O Si O O O Si O Si Si O Si Si O O Si O O Si O Si O O O O O O O Si Si O O O O Si O O O O O O Si O O Si O Hf O O O O Hf Hf O O Hf O O Hf O O Hf O Hf O O O O O Hf O Hf O O O O O O O Hf O O O Hf Hf Hf O O Hf O Hf Hf O O O Hf Hf Hf O O O O O O Hf Hf Hf O O Hf O O O O O O Hf Na Na O Na Na Na O O Na O O Ti O Ti O", "tags": "000101110101011001100000000101101110000000101101110011000101111110111101122221211211221121212222121122221221211221121212221111222112111211111212111111111111111", "positions_angstrom": [[1.98, 3.914, 7.826], [7.871, 2.614, 7.943], [5.545, 5.747, 6.448], [2.73, 6.938, 10.497], [4.013, 0.08, 5.867], [0.519, 4.394, 12.988], [3.27, 4.32, 10.349], [2.196, 5.45, 10.785], [9.98, 6.447, 5.066], [0.351, 3.124, 11.91], [4.756, 4.007, 8.215], [7.058, 0.976, 11.532], [0.583, 4.335, 8.555], [7.128, 9.581, 9.685], [3.626, 8.23, 10.966], [0.914, 9.46, 8.805], [7.845, 2.907, 6.328], [1.754, 5.312, 12.334], [2.029, 0.007, 9.437], [8.814, 4.104, 5.807], [8.344, 1.584, 5.493], [6.611, 7.559, 8.125], [1.002, 4.284, 5.412], [5.262, 9.753, 6.484], [1.362, 9.98, 6.291], [8.335, 0.04, 6.015], [10.143, 5.045, 5.906], [1.167, 1.659, 11.99], [5.351, 8.254, 5.86], [5.931, 4.951, 12.41], [2.526, 1.711, 12.788], [2.798, 0.661, 8.119], [8.595, 7.855, 13.857], [8.034, 10.435, 10.711], [6.562, 3.417, 12.551], [9.176, 7.733, 5.704], [5.084, 4.227, 6.646], [10.095, 8.07, 7.001], [2.203, 3.553, 6.238], [0.196, 9.522, 7.356], [6.27, 3.27, 6.078], [4.989, 9.603, 8.07], [6.748, 2.527, 11.222], [9.394, 0.018, 7.27], [8.998, 0.871, 9.79], [4.784, 4.043, 9.846], [2.123, 1.965, 5.932], [0.53, 7.992, 15.7], [8.746, 9.458, 11.745], [5.737, 5.089, 10.718], [6.756, 10.362, 6.355], [8.835, 9.25, 5.086], [5.11, 8.055, 10.261], [3.018, 9.59, 10.313], [10.26, 2.956, 8.728], [2.582, 0.539, 6.52], [6.294, 7.138, 6.577], [3.848, 8.357, 12.516], [7.734, 7.048, 5.896], [6.984, 7.595, 17.119], [8.054, 3.178, 10.407], [8.534, 6.213, 13.753], [0.071, 0.011, 17.319], [1.416, 6.656, 15.443], [1.368, 1.104, 10.428], [10.331, 5.324, 7.508], [5.402, 2.6, 10.302], [0.822, 5.175, 9.907], [8.84, 2.362, 9.21], [7.205, 5.971, 12.742], [3.7, 4.014, 5.829], [5.937, 8.716, 9.055], [8.816, 2.301, 19.282], [1.857, 7.29, 21.407], [5.354, 0.607, 22.934], [0.106, 0.92, 21.108], [5.353, 3.414, 22.872], [3.532, 10.38, 17.256], [8.857, 2.04, 21.402], [5.298, 1.02, 17.646], [3.615, 2.304, 17.271], [1.854, 0.607, 22.929], [3.582, 3.693, 18.768], [7.057, 2.193, 17.32], [5.358, 8.667, 22.88], [5.358, 7.291, 21.411], [9.492, 7.927, 16.35], [1.829, 10.116, 19.156], [3.607, 9.956, 22.506], [3.786, 7.57, 17.321], [0.108, 9.958, 22.504], [5.299, 4.792, 19.156], [3.606, 0.922, 21.114], [8.857, 5.855, 22.932], [5.352, 5.854, 22.934], [7.11, 8.699, 20.929], [1.837, 1.04, 17.723], [0.106, 6.174, 21.112], [8.847, 1.058, 17.723], [5.456, 7.522, 19.291], [1.855, 5.854, 22.927], [3.606, 6.174, 21.112], [1.853, 3.414, 22.867], [7.106, 6.175, 21.119], [6.879, 5.018, 17.219], [3.6, 3.444, 20.917], [0.104, 4.703, 22.496], [7.233, 10.189, 17.097], [0.106, 8.694, 20.926], [0.032, 2.459, 17.28], [0.071, 3.864, 18.761], [3.602, 4.704, 22.498], [5.355, 2.04, 21.405], [8.834, 10.091, 19.102], [8.738, 4.78, 18.862], [7.108, 9.957, 22.51], [5.315, 2.235, 19.245], [1.855, 2.039, 21.398], [7.164, 8.854, 18.795], [1.86, 8.665, 22.876], [8.855, 3.416, 22.87], [0.101, 3.445, 20.913], [2.022, 6.323, 17.446], [5.326, 6.239, 17.709], [0.12, 8.929, 18.763], [5.393, 10.025, 18.963], [7.104, 3.448, 20.919], [7.106, 0.925, 21.12], [8.858, 8.666, 22.884], [1.859, 7.509, 19.269], [1.858, 2.305, 19.256], [7.104, 4.705, 22.503], [7.044, 3.664, 18.778], [3.549, 8.935, 18.767], [8.893, 7.551, 19.086], [8.861, 0.608, 22.931], [8.656, 6.14, 17.196], [6.145, 8.998, 14.764], [3.689, 5.088, 17.165], [8.484, 5.612, 15.226], [0.09, 5.514, 17.442], [3.615, 8.698, 20.924], [0.606, 8.968, 14.413], [8.858, 7.293, 21.412], [3.191, 3.534, 13.966], [8.662, 5.406, 10.781], [0.09, 0.659, 12.793], [3.429, 10.317, 13.399], [6.205, 8.179, 12.651], [10.138, 2.131, 14.822], [4.648, 5.188, 13.258], [1.282, 8.367, 17.12], [3.068, 6.699, 13.838], [8.682, 10.393, 14.757], [9.7, 5.429, 12.854], [7.607, 8.931, 15.536], [1.901, 4.801, 18.944], [9.666, 9.696, 13.424], [0.882, 3.848, 14.4]]}, "structure_after_r2SCAN": {"cell_angstrom": [10.5, 10.5, 28.0], "elements": "O O O O O Si O Si O O O O Si O Si O Si O Si O O O O Si O Si Si Si O Si O O O Si O Si Si O Si Si O O Si O O Si O Si O O O O O O O Si Si O O O O Si O O O O O O Si O O Si O Hf O O O O Hf Hf O O Hf O O Hf O O Hf O Hf O O O O O Hf O Hf O O O O O O O Hf O O O Hf Hf Hf O O Hf O Hf Hf O O O Hf Hf Hf O O O O O O Hf Hf Hf O O Hf O O O O O O Hf Na Na O Na Na Na O O Na O O Ti O Ti O", "tags": "000101110101011001100000000101101110000000101101110011000101111110111101122221211211221121212222121122221221211221121212221111222112111211111212111111111111111", "positions_angstrom": [[1.98, 3.914, 7.826], [7.871, 2.614, 7.943], [5.545, 5.747, 6.448], [2.842, 6.844, 10.209], [4.013, 0.08, 5.867], [0.803, 4.449, 12.931], [3.234, 4.167, 10.29], [2.28, 5.416, 10.679], [9.98, 6.447, 5.066], [0.639, 3.164, 11.871], [4.756, 4.007, 8.215], [7.112, 0.898, 11.508], [0.583, 4.335, 8.555], [7.188, 9.551, 9.629], [3.602, 8.15, 10.853], [0.914, 9.46, 8.805], [7.845, 2.907, 6.328], [1.987, 5.386, 12.253], [2.041, -0.009, 9.437], [8.814, 4.104, 5.807], [8.344, 1.584, 5.493], [6.611, 7.559, 8.125], [1.002, 4.284, 5.412], [5.262, 9.753, 6.484], [1.362, 9.98, 6.291], [8.335, 0.04, 6.015], [10.143, 5.045, 5.906], [1.288, 1.642, 12.048], [5.351, 8.254, 5.86], [6.059, 4.854, 12.375], [2.595, 1.476, 12.91], [2.798, 0.661, 8.119], [8.475, 7.641, 13.757], [8.086, 10.391, 10.662], [6.515, 3.27, 12.539], [9.176, 7.733, 5.704], [5.084, 4.227, 6.646], [10.095, 8.07, 7.001], [2.203, 3.553, 6.238], [0.196, 9.522, 7.356], [6.27, 3.27, 6.078], [4.989, 9.603, 8.07], [6.754, 2.431, 11.187], [9.394, 0.018, 7.27], [9.035, 0.847, 9.75], [4.763, 3.934, 9.832], [2.123, 1.965, 5.932], [0.555, 7.79, 15.311], [8.86, 9.427, 11.668], [5.646, 4.983, 10.742], [6.756, 10.362, 6.355], [8.835, 9.25, 5.086], [5.154, 8.064, 10.268], [3.039, 9.524, 10.225], [10.26, 2.956, 8.728], [2.582, 0.539, 6.52], [6.294, 7.138, 6.577], [3.686, 8.163, 12.41], [7.734, 7.048, 5.896], [6.905, 7.247, 16.448], [8.063, 3.13, 10.416], [8.657, 6.033, 13.502], [0.001, -0.403, 16.755], [1.271, 6.412, 14.908], [1.438, 1.064, 10.482], [10.331, 5.324, 7.508], [5.428, 2.494, 10.238], [0.836, 5.178, 9.896], [8.846, 2.342, 9.201], [7.455, 5.741, 12.376], [3.7, 4.014, 5.829], [5.952, 8.72, 9.045], [8.678, 1.801, 18.644], [1.728, 6.782, 20.782], [5.226, 0.099, 22.31], [-0.022, 0.412, 20.484], [5.224, 2.906, 22.248], [3.437, 9.948, 16.588], [8.729, 1.532, 20.777], [5.191, 0.542, 17.057], [3.514, 1.877, 16.609], [1.726, 0.099, 22.305], [3.482, 3.214, 18.158], [6.925, 1.803, 16.664], [5.229, 8.159, 22.256], [5.229, 6.783, 20.787], [9.657, 7.604, 16.201], [1.735, 9.686, 18.58], [3.479, 9.448, 21.882], [3.726, 7.079, 16.633], [-0.021, 9.45, 21.88], [5.187, 4.304, 18.491], [3.477, 0.414, 20.49], [8.728, 5.347, 22.307], [5.223, 5.346, 22.31], [6.982, 8.191, 20.305], [1.738, 0.568, 17.108], [-0.023, 5.666, 20.488], [8.732, 0.593, 17.02], [5.369, 6.996, 18.646], [1.726, 5.346, 22.303], [3.477, 5.666, 20.487], [1.724, 2.906, 22.243], [6.977, 5.667, 20.495], [6.882, 4.637, 16.687], [3.471, 2.936, 20.293], [-0.025, 4.195, 21.872], [6.974, 9.821, 16.646], [-0.023, 8.186, 20.302], [-0.144, 2.061, 16.661], [-0.016, 3.372, 18.186], [3.474, 4.196, 21.874], [5.226, 1.532, 20.781], [8.716, 9.599, 18.416], [8.666, 4.31, 18.365], [6.979, 9.449, 21.886], [5.198, 1.753, 18.634], [1.726, 1.531, 20.774], [6.986, 8.415, 18.232], [1.731, 8.157, 22.251], [8.726, 2.908, 22.246], [-0.028, 2.937, 20.289], [1.922, 5.83, 16.842], [5.24, 5.755, 17.049], [-0.005, 8.482, 18.141], [5.179, 9.53, 18.387], [6.976, 2.94, 20.295], [6.978, 0.417, 20.496], [8.729, 8.158, 22.259], [1.727, 6.995, 18.64], [1.734, 1.847, 18.62], [6.976, 4.197, 21.879], [6.961, 3.19, 18.172], [3.358, 8.455, 18.085], [8.688, 7.055, 18.567], [8.732, 0.1, 22.307], [8.624, 5.773, 16.846], [5.929, 9.019, 14.277], [3.575, 4.604, 16.512], [8.589, 5.195, 14.839], [0.005, 5.043, 16.906], [3.486, 8.19, 20.3], [0.551, 8.849, 14.085], [8.729, 6.785, 20.787], [3.232, 3.146, 14.426], [8.993, 5.332, 10.637], [0.024, 0.818, 12.792], [3.466, 10.043, 13.61], [6.018, 7.736, 12.439], [9.615, 2.971, 14.704], [5.021, 5.35, 13.425], [1.49, 8.127, 16.606], [3.264, 6.594, 13.855], [8.589, 10.253, 14.688], [9.958, 5.436, 12.677], [7.352, 8.697, 15.076], [1.827, 4.329, 18.336], [9.689, 9.826, 13.318], [1.106, 3.86, 14.341]]}, "run_times": ["melt and quench of 2 cells with the learned potential PET-MAD, 64 runs (159 atoms): 2,550 to 6,234 s each on 4 vCPUs (AMD EPYC, Intel Xeon).", "r²SCAN relaxation, 128 runs (159 atoms): 99 to 938 s each on 16 vCPUs (AMD EPYC, Intel Xeon).", "HSE06 single point, 4 runs (159 atoms): 542 to 815 s each on 16 vCPUs (AMD EPYC, Intel Xeon)."]}